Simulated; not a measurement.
{"formula": "Ta2CS2", "space_group": "R-3m", "property": "surface energy and work function", "of": {"face": "(0 0 0 1)", "termination": "S, with Ta at 1.61 Å beneath it as cut"}, "method": {"name": "r²SCAN+rVV10 on a slab", "program": "dft", "known_error": "In our r²SCAN tests, work functions were 0.2 eV too low on average and up to 0.7 (37 faces of 16 crystals), and five elements' mean surface energies within 21% of measurement; compounds' are untested."}, "notes": ["The surface stress is rough: in our test on one face of a metal, it went from 0.8 to 1.9 N/m with the mesh and the thickness.", "Layers, chains or molecules can stay where the learned potential left them, with forces under the limit, so the outer atoms' moves are unsure.", "The cut breaks no bond between nearest neighbours.", "The slab is bare and stoichiometric. A learned potential (PET-OMat) chose its cut and starting positions, from which r²SCAN+rVV10 relaxed it. A reconstruction may have been missed, and no other thickness was tried.", "The values leave out spin–orbit coupling."], "values": {"surface_energy_J_per_m2": 0.2, "cleavage_energy_meV_per_A2": 25.6, "work_function_eV": 5.58, "tensile_surface_stress_averaged_over_directions_N_per_m": 0.1, "outer_atoms_move_out_from_slab_middle_A": {"S": 0.02}}, "structure": {"cell": {"a": 3.276, "c": 25.737}, "sites": [["Ta", "6c", 0, 0, 0.3792], ["C", "3a", 0, 0, 0], ["S", "6c", 0, 0, 0.2251]], "relaxed_in": "r²SCAN+rVV10", "starting_structure": "a calculated one from the Materials Project", "slab": {"atoms": 10, "thickness_A": 17.2, "surface_cell": {"a": 3.28, "b": 3.28, "gamma": 120.0}}}, "ground_state": {"method": "r²SCAN+rVV10", "program": "dft", "energy_above_hull_meV_per_atom": 15, "magnetic_order": "none"}, "notes_on_the_results": {"notes": ["The remaining notes are on the crystal's structure and ground state.", "The crystal lies 15 meV per atom above another structure of this formula, one from our own calculations in space group P3m1."]}, "run_times": {"this_property": ["The learned potential PET-OMat, first guess at the structure, which DFT may not use (5 atoms): 10 s on 4 vCPUs (AMD EPYC).", "The learned potential PET-OMat, screening and relaxations of candidate slabs (at most 112 atoms, 14 faces): 4.2 min on 16 vCPUs (AMD EPYC).", "r²SCAN+rVV10 relaxation in a fixed cell (10 atoms, 121 k-points, cell with vacuum, 4 steps): 6 s on 16 vCPUs (Intel Xeon).", "r²SCAN+rVV10 single point, 2 runs: 11 s (10 atoms, 289 k-points, cell with vacuum) and 27 s (5 atoms, 2,312 k-points) on 4 vCPUs (Intel Xeon).", "Together these used 72 vCPU-minutes."]}}